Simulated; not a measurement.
{"formula": "Cs4H2BrCl", "space_group": "P2/m", "property": "Bader charges", "method": {"name": "r²SCAN+rVV10, with Bader's analysis of the density", "program": "our DFT code", "known_error": "In our tests on over 100 crystals, our DFT code's and VASP's mean charges of an element differed by 0.01 e in the median, and by about 0.3 e at most, in perchlorates, where our DFT code's match a calculation with all the electrons."}, "notes": ["A Bader charge is not an oxidation state: in a salt it's usually smaller, and in an alloy it also counts how the atoms share the space.", "Our own script averages the atoms' charges, and gives any maximum of the density on a bond between two like atoms of a non-metal or metalloid to those atoms.", "The remaining notes are on the crystal's structure and ground state.", "The gap in r²SCAN+rVV10 is typically 20 to 30% too narrow, by our tests."], "structure": {"cell": {"a": 8.182, "b": 4.721, "c": 8.261, "beta": 109.27}, "sites": [["Cs", "2m", 0.2684, 0, 0.7837], ["Cs", "2n", 0.2477, 0.5, 0.222], ["H", "1a", 0, 0, 0], ["H", "1e", 0.5, 0.5, 0], ["Br", "1f", 0, 0.5, 0.5], ["Cl", "1g", 0.5, 0, 0.5]], "relaxed_in": "r²SCAN+rVV10", "starting_structure": "a calculated one from the Alexandria database"}, "values": {"mean_charges_e": {"Cs": 0.8, "H": -0.77, "Br": -0.82, "Cl": -0.85}, "mean_basin_volumes_Å3": {"Cs": 41.6, "H": 21.9, "Br": 46.0, "Cl": 39.6}}, "ground_state": {"method": "r²SCAN+rVV10", "program": "our DFT code", "energy_above_hull_meV_per_atom": 37, "magnetic_order": "none"}, "run_times": {"this_property": ["Our DFT code, r²SCAN+rVV10 single point with Bader charges (8 atoms, 120 k-points): 31 s on 4 vCPUs (Intel Xeon)."]}}